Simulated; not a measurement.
{"formula": "Sr3Pd2Ag2Ge4", "space_group": "Immm", "property": "electric field gradients and quadrupole couplings", "method": {"name": "r²SCAN", "program": "our DFT code", "known_error": "In our tests on 74 crystals, 83 quadrupole couplings of various elements lay typically 10% from the measured ones, and within 25% four times in five, though small ones can be far off."}, "notes": ["The gradients are for atoms at rest. Vzz is the tensor's principal value of largest size. A coupling is the size of eQVzz/h, for the isotope's tabulated quadrupole moment Q (Stone, IAEA, INDC(NDS)-0833, 2021). A site's number counts its element's sites in the structure's order.", "The gradient at Pd is what is left of large parts that cancel. In our repeats of gradients over 0.3 × 10²¹ V/m² that passed our other checks, our DFT code's and VASP's sizes differed by over a quarter at 3 of 36 sites of Pd and 12 of 55 of Pt."], "caution": "Some of these results are doubtful; see the notes after them.", "structure": {"cell": {"a": 4.467, "b": 4.508, "c": 25.143}, "sites": [["Sr", "2a", 0, 0, 0], ["Sr", "4j", 0.5, 0, 0.35], ["Pd", "4i", 0, 0, 0.2494], ["Ag", "4j", 0.5, 0, 0.0997], ["Ge", "4i", 0, 0, 0.4513], ["Ge", "4j", 0.5, 0, 0.2039]], "relaxed_in": "r²SCAN", "starting_structure": "a calculated one from the Open Quantum Materials Database"}, "values": {"sites": {"Sr1": {"Vzz_1e21_V_per_m2": -0.87, "asymmetry": 0.95, "isotope": "87Sr", "quadrupole_coupling_size_MHz": 6.39, "highest_NQR_line_MHz": 0.983}, "Sr2": {"Vzz_1e21_V_per_m2": -1.96, "asymmetry": 0.54, "isotope": "87Sr", "quadrupole_coupling_size_MHz": 14.4, "highest_NQR_line_MHz": 2.35}, "Pd": {"Vzz_1e21_V_per_m2": 5.16, "asymmetry": 0.02, "isotope": "105Pd", "quadrupole_coupling_size_MHz": 82.3, "highest_NQR_line_MHz": 24.7}, "Ag": {"Vzz_1e21_V_per_m2": 14.6, "asymmetry": 0.21}, "Ge1": {"Vzz_1e21_V_per_m2": 2.68, "asymmetry": 0.33, "Vzz_axis": "along c (towards a neighbouring Ge)", "isotope": "73Ge", "quadrupole_coupling_size_MHz": 12.7, "highest_NQR_line_MHz": 2.1}, "Ge2": {"Vzz_1e21_V_per_m2": -1.3, "asymmetry": 0.41, "Vzz_axis": "along a", "isotope": "73Ge", "quadrupole_coupling_size_MHz": 6.17, "highest_NQR_line_MHz": 1.01}}}, "ground_state": {"method": "r²SCAN", "program": "our DFT code", "energy_above_hull_meV_per_atom": 28, "magnetic_order": "none"}, "notes_on_the_results": {"notes": ["At Ge2, a coarser mesh of k-points changes the gradient by 17%.", "By Löwdin's projections, Ge1's p orbital along the axis of Vzz holds 0.93 electrons, and the two across it 1.12 each on average; Ge2's p orbital along the axis of Vzz holds 1.03 electrons, and the two across it 1.01 each on average. These counts move charge from anions to cations, so they compare only between sites with like neighbours, and to about 0.03 electron. In our tests an imbalance of under 0.2 electron followed the gradient poorly.", "At Sr1, Sr2, Pd and Ag, a coarser mesh of k-points may change the gradient by up to a quarter, or by 0.04 × 10²¹ V/m² where it is small.", "Where the asymmetry is near 1, Vzz's sign and axis say little."]}, "run_times": {"this_property": ["Our DFT code, r²SCAN single point with electric field gradients, 2 runs (11 atoms): 16 s (432 k-points) and 23 s (800 k-points) on 16 vCPUs (AMD EPYC).", "Our DFT code, r²SCAN single point (11 atoms, 432 k-points): 22 s on 16 vCPUs (AMD EPYC).", "Together these used 16 vCPU-minutes."]}}